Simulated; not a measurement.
{"material": "amorphous SiO₂/largely crystalline HfO₂ with an oxide layer of 75% Ba and 25% Ag", "family": "dipole layers between amorphous silica and largely crystalline hafnia", "design": {"dopant": "Ba", "codopant": "Ag", "share": 25}, "added_cations_1e14_per_cm2": {"Ag": 1.81, "Ba": 5.44}, "method": "Learned potentials made this structure. NEP89 quenched the two films, and PET-MAD relaxed them, and then, with every mass set to 25 u, melted the middle of the stack at 5000 K, held it at 3200 K for 4.5 ps, cooled it to 1400 K in 9 ps and then to 100 K, and relaxed it. r²SCAN at 500 eV (PAW, Γ point, dipole correction) then relaxed it for up to 12 steps, towards 0.12 eV/Å. Atoms tagged 0 stayed where the potentials put them, and those tagged 2 moved as one body. The undoped stacks' and crystalline oxides' values were calculated beforehand in the DFT code, with the same PAW files. A threshold shift is the vacuum step of a blank, which is the same stack with a layer of HfO₂, less this stack's.", "check_against_measurements": "This method missed its check: for six elements, differences between mean shifts were 0.32 V off, where 0.25 was allowed and predicting no change gives 0.44. That supports a large change's direction, and not its size. The other quantities are unchecked. No measured shift was compared for Ag. No measured shift was compared for Ba.", "limits": "There is no silicon channel, gate metal or fixed charge, and the layer was put at the interface by hand. The potentials have no explicit long-range electrostatics. PET-MAD's energies favour large dipoles more than r²SCAN's do, so it probably exaggerates differences between layers. The slab's free faces can set its gap. The melt's height is fixed by an assumed volume for each oxide, which the added thickness mostly repeats.", "note": "This is one small glass. Its step scatters from glass to glass by 0.6 to 1.2 V, depending on the layer, so only the mean of many is a prediction. A state's shares are as the DFT code divides it among the atoms, and another division would give other shares.", "zero_of_the_shifts": "The blank only adds HfO₂ to HfO₂, which should shift nothing, yet its vacuum step lies 0.26 ± 0.05 V from that of the stack with no layer, for an unknown cause. So the zero of these shifts is unsure by about that much, and those from the blank were mostly more negative than the measured ones.", "threshold_shift_of_all_cells_V": {"mean": -1.365, "standard_error": 0.095, "cells": 126, "mean_from_the_stack_with_no_layer": -1.102}, "r2SCAN": {"vacuum_step_hafnia_less_silica_eV": -0.17, "slab_gap_eV": 3.43, "highest_filled_state_shares": {"Si": 0.02, "O": 0.41, "Hf": 0.0, "Ba": 0.01, "Ag": 0.56}, "lowest_empty_state_shares": {"Si": 0.1, "O": 0.56, "Hf": 0.0, "Ba": 0.04, "Ag": 0.3}, "threshold_shift_V": -1.31, "largest_force_left_eV_per_angstrom": 1.231, "dopants": {"Ag": {"effective_coordination_number": 2.75, "oxygen_bond_angstrom": 2.254, "share_of_its_oxygens_on_Si": 1.0, "share_of_its_oxygens_on_Hf": 0.0}, "Ba": {"effective_coordination_number": 6.01, "oxygen_bond_angstrom": 2.698, "share_of_its_oxygens_on_Si": 0.68, "share_of_its_oxygens_on_Hf": 0.39}}, "Si_O_Si_bridges": 41, "oxygens_on_one_Si": 14, "O_O_bonds": 0}, "structure_from_the_learned_potentials": {"cell_angstrom": [10.5, 10.5, 29.0], "elements": "Si O Si O O O O O O Si O O Si O O O Si O O O Si O O O Si O O O O O Si O Si Si Si Si Si Si O O O O O Si Si O O O Si O O Si O Si Si O O Si O Si O O O O Si O O O O O Si O O Hf O O O O O O O O Hf Hf O Hf O O Hf O O O O O O O O O Hf Hf Hf Hf Hf Hf Hf O Hf O O O O O Hf Hf Hf Hf O O O Hf O O O Hf O O O Hf O O O O O Hf Hf O O O O Hf O Hf O O Ba O Ba O Ba O Ba O Ba Ag O Ba Ag O O", "tags": "001010011000010001111111000001010000111000110110110101100110010001101110211221221112112121212112221212111221111211212211222211222212122112121221111111111111111", "positions_angstrom": [[4.132, 8.754, 5.786], [2.688, 8.373, 5.084], [0.574, 0.434, 14.931], [7.721, 10.191, 6.147], [9.059, 7.872, 12.404], [3.812, 10.216, 6.394], [1.936, 1.716, 5.904], [4.297, 2.724, 10.129], [4.407, 7.473, 12.448], [5.612, 3.394, 6.498], [0.353, 2.418, 7.994], [10.269, 0.332, 6.5], [8.254, 7.881, 8.321], [9.438, 2.874, 10.151], [8.756, 3.938, 7.756], [3.432, 5.638, 8.204], [9.342, 2.672, 8.588], [1.549, 1.104, 16.097], [2.918, 5.525, 11.433], [6.39, 1.302, 9.714], [3.074, 7.174, 11.6], [6.702, 3.855, 10.478], [8.636, 3.738, 12.44], [1.294, 6.109, 9.52], [0.407, 1.832, 6.456], [3.043, 1.366, 8.174], [9.001, 9.326, 8.304], [4.945, 4.82, 6.074], [0.233, 7.231, 5.405], [0.342, 4.752, 11.487], [9.237, 6.753, 5.844], [1.784, 7.787, 12.237], [8.638, 3.799, 6.129], [2.546, 6.866, 8.829], [3.883, 5.871, 6.649], [1.753, 7.31, 5.931], [1.662, 4.93, 10.572], [3.579, 7.059, 16.846], [2.294, 1.194, 10.867], [9.83, 2.774, 5.629], [2.514, 5.866, 5.754], [5.71, 3.415, 8.102], [9.704, 1.271, 14.814], [1.91, 1.647, 12.467], [7.04, 8.724, 5.928], [6.163, 3.702, 13.086], [0.407, 2.311, 12.288], [8.46, 1.379, 8.11], [5.85, 2.776, 9.605], [1.499, 0.392, 13.484], [4.424, 7.41, 6.674], [7.826, 7.424, 11.522], [5.634, 8.903, 5.124], [7.131, 4.317, 11.978], [9.964, 3.392, 11.59], [9.16, 6.843, 7.467], [8.917, 5.226, 5.416], [2.849, 2.193, 9.681], [7.959, 7.461, 9.839], [3.354, 1.25, 6.605], [6.888, 8.104, 7.45], [1.94, 3.54, 9.78], [7.098, 3.296, 5.832], [4.581, 2.198, 6.094], [8.854, 0.055, 7.26], [4.641, 10.118, 12.144], [2.842, 6.159, 18.047], [1.863, 7.658, 7.551], [7.287, 5.936, 11.928], [3.317, 7.716, 9.977], [5.329, 8.806, 12.781], [8.114, 7.74, 5.181], [9.123, 1.455, 23.862], [3.84, 3.362, 19.745], [8.012, 4.877, 20.225], [6.314, 1.453, 23.912], [9.124, 4.958, 23.859], [0.202, 9.38, 15.164], [1.384, 3.204, 22.1], [3.879, 8.454, 23.863], [2.62, 8.403, 20.048], [0.539, 4.973, 16.077], [3.904, 10.092, 19.813], [10.418, 10.202, 23.488], [2.564, 3.222, 18.178], [6.753, 4.725, 18.389], [3.874, 1.46, 23.858], [5.164, 5.143, 19.568], [7.751, 1.455, 22.389], [5.182, 8.335, 20.172], [3.915, 6.703, 21.903], [6.538, 1.209, 16.261], [9.13, 8.456, 23.862], [5.419, 10.349, 18.565], [7.927, 8.485, 20.283], [3.871, 4.958, 23.863], [6.313, 4.953, 23.913], [3.909, 3.211, 21.903], [9.371, 3.139, 19.724], [5.168, 6.704, 23.488], [1.094, 4.879, 17.891], [2.502, 4.956, 22.387], [1.252, 8.62, 18.377], [1.306, 1.473, 18.127], [9.322, 6.684, 19.704], [6.634, 3.205, 22.099], [10.421, 6.704, 23.484], [3.649, 6.321, 15.463], [5.485, 2.768, 18.775], [2.637, 10.345, 18.309], [8.022, 3.102, 18.178], [9.16, 3.203, 21.905], [3.938, 6.672, 19.791], [6.808, 1.358, 18.152], [7.751, 4.955, 22.388], [6.588, 8.472, 18.76], [9.163, 10.203, 21.904], [1.064, 4.955, 23.91], [0.082, 10.195, 18.06], [9.322, 10.223, 19.751], [1.064, 1.453, 23.916], [6.32, 8.456, 23.914], [6.637, 10.204, 22.096], [5.163, 3.205, 23.486], [10.435, 4.925, 19.641], [2.533, 8.306, 16.705], [6.639, 6.706, 22.102], [5.171, 10.203, 23.487], [1.387, 10.205, 22.1], [3.914, 10.201, 21.906], [0.085, 1.428, 19.89], [9.164, 6.706, 21.902], [2.73, 5.017, 20.326], [2.506, 8.456, 22.389], [2.5, 1.455, 22.389], [3.09, 1.484, 20.251], [7.671, 6.722, 18.382], [1.39, 6.706, 22.094], [10.412, 8.483, 19.992], [10.414, 3.203, 23.489], [0.2, 6.888, 18.08], [7.755, 8.455, 22.39], [1.07, 8.453, 23.912], [7.977, 1.383, 20.169], [1.02, 7.056, 14.537], [6.483, 4.671, 16.517], [5.265, 9.716, 9.667], [0.02, 3.04, 17.917], [4.038, 10.429, 15.726], [7.913, 9.983, 18.174], [8.818, 3.522, 15.496], [5.714, 8.992, 14.32], [4.468, 4.064, 14.883], [5.28, 1.693, 12.501], [4.906, 7.51, 17.734], [8.087, 9.798, 15.105], [0.154, 9.359, 12.16], [3.036, 2.51, 13.166], [6.612, 8.515, 11.752]]}, "structure_after_r2SCAN": {"cell_angstrom": [10.5, 10.5, 29.0], "elements": "Si O Si O O O O O O Si O O Si O O O Si O O O Si O O O Si O O O O O Si O Si Si Si Si Si Si O O O O O Si Si O O O Si O O Si O Si Si O O Si O Si O O O O Si O O O O O Si O O Hf O O O O O O O O Hf Hf O Hf O O Hf O O O O O O O O O Hf Hf Hf Hf Hf Hf Hf O Hf O O O O O Hf Hf Hf Hf O O O Hf O O O Hf O O O Hf O O O O O Hf Hf O O O O Hf O Hf O O Ba O Ba O Ba O Ba O Ba Ag O Ba Ag O O", "tags": "001010011000010001111111000001010000111000110110110101100110010001101110211221221112112121212112221212111221111211212211222211222212122112121221111111111111111", "positions_angstrom": [[4.132, 8.754, 5.786], [2.688, 8.373, 5.084], [0.016, 0.096, 14.444], [7.721, 10.191, 6.147], [9.274, 7.257, 12.083], [3.812, 10.216, 6.394], [1.936, 1.716, 5.904], [4.302, 2.605, 10.169], [4.569, 7.197, 12.198], [5.612, 3.394, 6.498], [0.353, 2.418, 7.994], [10.269, 0.332, 6.5], [8.254, 7.881, 8.321], [9.506, 2.799, 10.146], [8.756, 3.938, 7.756], [3.432, 5.638, 8.204], [9.342, 2.672, 8.588], [0.867, 0.853, 15.622], [2.863, 5.447, 11.42], [6.129, 1.029, 9.286], [3.106, 7.08, 11.598], [6.83, 3.405, 10.38], [8.634, 3.637, 12.388], [1.286, 6.079, 9.485], [0.407, 1.832, 6.456], [3.043, 1.366, 8.174], [9.001, 9.326, 8.304], [4.945, 4.82, 6.074], [0.233, 7.231, 5.405], [0.321, 4.711, 11.427], [9.237, 6.753, 5.844], [1.966, 7.839, 12.322], [8.638, 3.799, 6.129], [2.546, 6.866, 8.829], [3.883, 5.871, 6.649], [1.753, 7.31, 5.931], [1.637, 4.876, 10.511], [2.859, 6.641, 16.264], [2.19, 1.073, 10.736], [9.83, 2.774, 5.629], [2.514, 5.866, 5.754], [5.71, 3.415, 8.102], [9.112, 0.82, 14.16], [1.77, 1.342, 12.336], [7.04, 8.724, 5.928], [6.146, 3.442, 12.932], [0.505, 2.347, 12.292], [8.46, 1.379, 8.11], [5.787, 2.55, 9.478], [1.065, 0.07, 13.078], [4.424, 7.41, 6.674], [7.873, 7.114, 11.46], [5.634, 8.903, 5.124], [7.123, 4.043, 11.831], [9.991, 3.334, 11.584], [9.16, 6.843, 7.467], [8.917, 5.226, 5.416], [2.85, 2.115, 9.662], [7.796, 7.501, 9.806], [3.354, 1.25, 6.605], [6.888, 8.104, 7.45], [1.976, 3.494, 9.753], [7.098, 3.296, 5.832], [4.581, 2.198, 6.094], [8.854, 0.055, 7.26], [4.823, 9.81, 12.192], [2.132, 5.628, 17.365], [1.863, 7.658, 7.551], [7.189, 5.653, 11.645], [3.289, 7.691, 9.986], [5.38, 8.442, 12.864], [8.114, 7.74, 5.181], [8.263, 1.07, 23.242], [3.024, 3.008, 19.149], [7.182, 4.505, 19.632], [5.454, 1.067, 23.292], [8.264, 4.572, 23.24], [-0.232, 9.028, 14.751], [0.524, 2.819, 21.481], [3.019, 8.068, 23.243], [1.774, 7.99, 19.399], [-0.159, 4.551, 15.497], [3.055, 9.68, 19.195], [9.558, 9.817, 22.869], [1.762, 2.862, 17.606], [5.939, 4.359, 17.858], [3.014, 1.075, 23.238], [4.341, 4.751, 19.047], [6.891, 1.069, 21.769], [4.342, 7.97, 19.581], [3.055, 6.318, 21.284], [5.932, 0.922, 15.704], [8.27, 8.07, 23.243], [4.572, 9.983, 17.944], [7.095, 8.108, 19.685], [3.011, 4.572, 23.244], [5.453, 4.568, 23.294], [3.049, 2.826, 21.283], [8.567, 2.779, 19.148], [4.308, 6.319, 22.869], [0.32, 4.491, 17.323], [1.642, 4.57, 21.767], [0.405, 8.289, 17.688], [0.562, 1.131, 17.651], [8.516, 6.329, 19.092], [5.774, 2.819, 21.48], [9.561, 6.319, 22.865], [3.026, 6.048, 14.814], [4.647, 2.422, 18.137], [1.784, 9.935, 17.713], [7.204, 2.737, 17.64], [8.3, 2.818, 21.286], [3.098, 6.286, 19.16], [5.981, 1.008, 17.608], [6.891, 4.569, 21.769], [5.757, 8.096, 18.176], [8.303, 9.817, 21.285], [0.204, 4.57, 23.29], [-0.786, 9.891, 17.436], [8.497, 9.862, 19.16], [0.204, 1.068, 23.296], [5.46, 8.07, 23.295], [5.777, 9.818, 21.477], [4.303, 2.819, 22.867], [9.602, 4.568, 19.059], [1.811, 7.869, 16.199], [5.779, 6.32, 21.482], [4.311, 9.817, 22.867], [0.527, 9.819, 21.481], [3.054, 9.816, 21.286], [-0.745, 1.051, 19.357], [8.304, 6.32, 21.283], [1.87, 4.646, 19.696], [1.646, 8.07, 21.769], [1.64, 1.07, 21.77], [2.207, 1.103, 19.592], [6.875, 6.361, 17.813], [0.53, 6.321, 21.475], [9.59, 8.132, 19.338], [9.554, 2.818, 22.869], [-0.58, 6.503, 17.459], [6.895, 8.069, 21.77], [0.21, 8.068, 23.292], [7.121, 1.004, 19.57], [0.403, 6.604, 14.008], [5.788, 4.371, 15.981], [5.576, 9.27, 9.763], [-0.776, 2.658, 17.377], [3.364, 10.087, 15.092], [7.074, 9.62, 17.625], [8.138, 3.044, 15.071], [5.397, 8.461, 14.444], [4.024, 3.88, 14.285], [5.451, 1.348, 12.581], [4.142, 7.042, 17.225], [7.713, 9.38, 15.092], [0.064, 8.997, 11.722], [2.987, 1.802, 13.191], [6.876, 8.226, 12.14]]}, "run_times": ["melt and quench of 2 cells with the learned potential PET-MAD, 64 runs (159 atoms): 2,078 to 5,082 s each on 4 vCPUs (AMD EPYC, Intel Xeon).", "r²SCAN relaxation, 126 runs (159 atoms): 127 to 819 s each on 16 vCPUs (AMD EPYC, Intel Xeon).", "HSE06 single point, 4 runs (159 atoms): 568 to 1,014 s each on 16 vCPUs (AMD EPYC, Intel Xeon)."]}